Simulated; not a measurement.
{"formula": "La3Mg3Co2", "space_group": "C2/m", "property": "orbital make-up of the electronic states", "method": {"name": "r²SCAN, with Löwdin's projections of the states", "program": "our DFT code", "known_error": "In our tests on 61 crystals, our DFT code and VASP agreed within 0.05 eV on a centre and 1 point on a share nine times in ten, but another choice of orbitals often changes a share by 10 to 60% of itself, and typically moves a centre by 0.1 eV, or by 0.3 for an early metal's d and 0.7 for a metal's p."}, "notes": ["Our DFT code projects the states on free atoms' orbitals, made orthogonal by Löwdin's method, and our own script averages over energy, so counts and shares are approximate.", "A shell's centre is the mean energy of the middle 80% of its filled states, over all its element's atoms, and its marks are the means around their 10% and 90% points. Its count includes its share of the bonds, so a formally empty shell has one too.", "Energies are from the Fermi level, and states are counted down to −12 eV, or −17 for La 5d. A shell may have gaps between its marks, so its centre is a mean and needn't be a level. Weight in a distant band can pull a mark far out, and the centre too.", "Densities of states are of both spins, and are converged to about 5%, except beside narrow peaks and in dips. Those at the Fermi level are averaged over about 0.1 eV, so beside a steep edge they take in its tail.", "The rest of the states lies in shells that aren't named, such as most elements' outer s, or in no orbital, as between the atoms. Most metals' empty p shells aren't projected on, so their neighbours' counts and shares take in part of that weight.", "The d shell of La is wide enough to take in part of the neighbours' states, so its weight in the filled states and at the Fermi level can be too high.", "The f shell of La is empty in the free atom, so its count is mixed in from other states, and its weight in the filled states and at the Fermi level depends much on the projection.", "The remaining notes are on the crystal's structure and ground state.", "r²SCAN puts the magnetic metals Cr, Fe and Co too low in energy beside many of their compounds, so one that has been made can seem unstable, most of all where that element is among its competing phases.", "r²SCAN can give a metal moments that are too large, or that the real one lacks, and can choose the wrong order."], "values": {"filled_shells": {"La 5d": {"electrons_per_atom": 2.7, "centre_eV": -1.58, "lower_mark_eV": -3.3, "upper_mark_eV": -0.3}, "La 4f": {"electrons_per_atom": 0.2, "centre_eV": -1.29, "lower_mark_eV": -2.6, "upper_mark_eV": -0.2}, "Co 3d": {"electrons_per_atom": 7.9, "centre_eV": -1.84, "lower_mark_eV": -2.9, "upper_mark_eV": -0.7}}, "states_at_the_fermi_level_per_eV_per_atom": 0.68, "mean_states_per_eV_per_atom_in_ranges_from_the_fermi_level": {"−1.5 to 0 eV": 1.03, "−0.3 to 0 eV": 0.82, "0 to 0.3 eV": 0.81, "0 to 1.5 eV": 0.91}, "shares_at_the_fermi_level_percent": {"La 5d": 50, "Co 3d": 22, "La 4f": 4, "the rest": 24}, "states_at_the_fermi_level_per_eV_per_atom_of_its_element": {"La 5d": 0.91, "La 4f": 0.078, "Co 3d": 0.59}}, "structure": {"cell": {"a": 17.721, "b": 4.529, "c": 5.176, "beta": 100.95}, "sites": [["La", "2a", 0, 0, 0], ["La", "4i", 0.1698, 0, 0.5989], ["Mg", "2d", 0, 0.5, 0.5], ["Mg", "4i", 0.3614, 0, 0.9352], ["Co", "4i", 0.2212, 0, 0.0485]], "relaxed_in": "r²SCAN", "starting_structure": "a calculated one from the Alexandria database"}, "ground_state": {"method": "r²SCAN", "program": "our DFT code", "energy_above_hull_meV_per_atom": 100, "magnetic_order": "antiferromagnetic"}, "notes_on_the_results": {"notes": ["Within 1.5 eV of the Fermi level the density of states, per eV and atom and averaged over about 0.1 eV, is highest (1.62) at the lower end of that range. Within 1.5 eV of the Fermi level it is lowest (0.68) at the Fermi level."]}, "run_times": {"this_property": ["Our DFT code, r²SCAN single point with density of states (16 atoms, 256 k-points, 1,575-point k-mesh for the density of states, spin-polarised): 2.9 min on 16 vCPUs (AMD EPYC)."]}}